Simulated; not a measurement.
{"series": "GaN with n Zn on cation sites and n Hf on cation sites, in a cell of 48 formula units, as a film at -2% strain", "what_changes": "the number n", "about": "These values are gathered from the members' own records, and the series may have further members that aren't given here. A pair of members is compared in the methods that have both. The methods disagree on it if two put it in opposite orders, each by more than any stated margin, and it's otherwise too close to tell if one is within that margin. Signs are counted likewise. A percentage is null where the mean size is within the margin. Agreement between methods doesn't show that they're right.", "quantities": [{"quantity": "the wurtzite phase's gap, in eV", "methods_and_checks": ["DFT, from structures that the learned potential PET-MAD proposed. Each semilocal functional has its own relaxations, and any other method is a single point on those of r²SCAN+rVV10. A film is a bulk cell, strained from its own composition's stress-free wurtzite phase. The gap counts a defect's level. The nearest checks against measurements follow. The HSE06 gap, against AlScN, AlBN, AlYN and ZnMgO films: 12% off on 13 values (mark 10%); the changes are 39% off; 7 of 8 go the right way. This missed our marks."], "members": [{"member": "n = 0 (Ga48N48)", "r²SCAN+rVV10": 2.44, "r²SCAN": 2.43, "PBEsol": 1.95, "LDA": 2.18, "HSE06": 3.35, "G₀W₀@r²SCAN": 3.72}, {"member": "n = 4 (Ga40Zn4Hf4N48)", "r²SCAN+rVV10": 2.04, "r²SCAN": 2.05, "PBEsol": 1.59, "LDA": 1.78, "HSE06": 2.93}, {"member": "n = 8 (Ga32Zn8Hf8N48)", "r²SCAN+rVV10": 1.69, "r²SCAN": 1.71, "PBEsol": 1.28, "LDA": 1.45, "HSE06": 2.55}], "agreement": {"margin": 0.03, "all methods": {"on_each_member's_sign": {"agree": 3, "disagree": 0}, "on_each_pair's_order": {"agree": 3, "disagree": 0}}, "r²SCAN against r²SCAN+rVV10": {"on_each_member's_sign": {"agree": 3, "disagree": 0}, "on_each_pair's_order": {"agree": 3, "disagree": 0}, "mean_difference": 0.00667, "mean_absolute_difference_as_percent_of_the_mean_size": 0.6, "mean_absolute_difference_in_changes_between_members_as_percent_of_their_mean_size": 4.0}, "PBEsol against r²SCAN+rVV10": {"on_each_member's_sign": {"agree": 3, "disagree": 0}, "on_each_pair's_order": {"agree": 3, "disagree": 0}, "mean_difference": -0.45, "mean_absolute_difference_as_percent_of_the_mean_size": 21.9, "mean_absolute_difference_in_changes_between_members_as_percent_of_their_mean_size": 10.7}, "LDA against r²SCAN+rVV10": {"on_each_member's_sign": {"agree": 3, "disagree": 0}, "on_each_pair's_order": {"agree": 3, "disagree": 0}, "mean_difference": -0.253, "mean_absolute_difference_as_percent_of_the_mean_size": 12.3, "mean_absolute_difference_in_changes_between_members_as_percent_of_their_mean_size": 2.7}, "HSE06 against r²SCAN+rVV10": {"on_each_member's_sign": {"agree": 3, "disagree": 0}, "on_each_pair's_order": {"agree": 3, "disagree": 0}, "mean_difference": 0.887, "mean_absolute_difference_as_percent_of_the_mean_size": 43.1, "mean_absolute_difference_in_changes_between_members_as_percent_of_their_mean_size": 6.7}}}, {"quantity": "the barrier to uniform reversal by the layered hexagonal structure, in meV per formula unit", "methods_and_checks": ["DFT, from structures that the learned potential PET-MAD proposed. Each semilocal functional has its own relaxations, and any other method is a single point on those of r²SCAN+rVV10. A film is a bulk cell, strained from its own composition's stress-free wurtzite phase. A barrier is its top over the starting state, so it leaves out the larger climb from any lower structure on the way. Barriers have no measured values. The nearest checks against measurements follow, for r²SCAN+rVV10. The steepest slope of a uniform reversal's energy against its polarisation, in stress-free cells, against alloy films' coercive fields: 4.0 times as large on 9 values (mark 50%). This missed our marks. In clamped AlScN it's 6 times. Films switch by nuclei and moving walls. That slope's relative changes, against those of coercive fields: the changes are 39% off; 12 of 14 go the right way. This met our marks."], "members": [{"member": "n = 0 (Ga48N48)", "r²SCAN+rVV10": 705.4, "r²SCAN": 683.9, "PBEsol": 672.4, "LDA": 710.8, "HSE06": 693.9, "RPA@r²SCAN": 721.7}, {"member": "n = 4 (Ga40Zn4Hf4N48)", "r²SCAN+rVV10": 558.0, "r²SCAN": 543.9, "PBEsol": 529.1, "LDA": 559.3, "HSE06": 555.1}, {"member": "n = 8 (Ga32Zn8Hf8N48)", "r²SCAN+rVV10": 474.9, "r²SCAN": 463.4, "PBEsol": 447.9, "LDA": 473.3, "HSE06": 475.5}], "agreement": {"margin": 2.0, "all methods": {"on_each_member's_sign": {"agree": 3, "disagree": 0}, "on_each_pair's_order": {"agree": 3, "disagree": 0}}, "r²SCAN against r²SCAN+rVV10": {"on_each_member's_sign": {"agree": 3, "disagree": 0}, "on_each_pair's_order": {"agree": 3, "disagree": 0}, "mean_difference": -15.7, "mean_absolute_difference_as_percent_of_the_mean_size": 2.7, "mean_absolute_difference_in_changes_between_members_as_percent_of_their_mean_size": 4.3}, "PBEsol against r²SCAN+rVV10": {"on_each_member's_sign": {"agree": 3, "disagree": 0}, "on_each_pair's_order": {"agree": 3, "disagree": 0}, "mean_difference": -29.6, "mean_absolute_difference_as_percent_of_the_mean_size": 5.1, "mean_absolute_difference_in_changes_between_members_as_percent_of_their_mean_size": 2.6}, "LDA against r²SCAN+rVV10": {"on_each_member's_sign": {"agree": 3, "disagree": 0}, "on_each_pair's_order": {"agree": 3, "disagree": 0}, "mean_difference": 1.7, "mean_absolute_difference_as_percent_of_the_mean_size": 0.5, "mean_absolute_difference_in_changes_between_members_as_percent_of_their_mean_size": 3.0}, "HSE06 against r²SCAN+rVV10": {"on_each_member's_sign": {"agree": 3, "disagree": 0}, "on_each_pair's_order": {"agree": 3, "disagree": 0}, "mean_difference": -4.6, "mean_absolute_difference_as_percent_of_the_mean_size": 0.9, "mean_absolute_difference_in_changes_between_members_as_percent_of_their_mean_size": 5.2}}}, {"quantity": "the barrier on the lowest free path found, in meV per formula unit", "methods_and_checks": ["DFT, from structures that the learned potential PET-MAD proposed. Each semilocal functional has its own relaxations, and any other method is a single point on those of r²SCAN+rVV10. A film is a bulk cell, strained from its own composition's stress-free wurtzite phase. A barrier is its top over the starting state, so it leaves out the larger climb from any lower structure on the way. On a free path the rows of atoms needn't reverse in step, so its barrier depends on the cell's size. The main method is r²SCAN+rVV10. The other methods have only the saddle that is highest in the main one. Barriers have no measured values. The nearest checks against measurements follow, for r²SCAN+rVV10. The steepest slope of a uniform reversal's energy against its polarisation, in stress-free cells, against alloy films' coercive fields: 4.0 times as large on 9 values (mark 50%). This missed our marks. In clamped AlScN it's 6 times. Films switch by nuclei and moving walls. That slope's relative changes, against those of coercive fields: the changes are 39% off; 12 of 14 go the right way. This met our marks."], "members": [{"member": "n = 0 (Ga48N48)", "r²SCAN+rVV10": 141.5, "r²SCAN": 133.8, "PBEsol": 132.8, "LDA": 142.3, "HSE06": 131.4}, {"member": "n = 4 (Ga40Zn4Hf4N48)", "r²SCAN+rVV10": 116.2, "r²SCAN": 108.7, "PBEsol": 108.8, "LDA": 117.0, "HSE06": 104.9}, {"member": "n = 8 (Ga32Zn8Hf8N48)", "r²SCAN+rVV10": 105.8, "r²SCAN": 98.7, "PBEsol": 98.9, "LDA": 106.4, "HSE06": 94.5}], "agreement": {"margin": 2.0, "all methods": {"on_each_member's_sign": {"agree": 3, "disagree": 0}, "on_each_pair's_order": {"agree": 3, "disagree": 0}}, "r²SCAN against r²SCAN+rVV10": {"on_each_member's_sign": {"agree": 3, "disagree": 0}, "on_each_pair's_order": {"agree": 3, "disagree": 0}, "mean_difference": -7.43, "mean_absolute_difference_as_percent_of_the_mean_size": 6.1, "mean_absolute_difference_in_changes_between_members_as_percent_of_their_mean_size": 1.7}, "PBEsol against r²SCAN+rVV10": {"on_each_member's_sign": {"agree": 3, "disagree": 0}, "on_each_pair's_order": {"agree": 3, "disagree": 0}, "mean_difference": -7.67, "mean_absolute_difference_as_percent_of_the_mean_size": 6.3, "mean_absolute_difference_in_changes_between_members_as_percent_of_their_mean_size": 5.0}, "LDA against r²SCAN+rVV10": {"on_each_member's_sign": {"agree": 3, "disagree": 0}, "on_each_pair's_order": {"agree": 3, "disagree": 0}, "mean_difference": 0.733, "mean_absolute_difference_as_percent_of_the_mean_size": 0.6, "mean_absolute_difference_in_changes_between_members_as_percent_of_their_mean_size": 0.6}, "HSE06 against r²SCAN+rVV10": {"on_each_member's_sign": {"agree": 3, "disagree": 0}, "on_each_pair's_order": {"agree": 3, "disagree": 0}, "mean_difference": -10.9, "mean_absolute_difference_as_percent_of_the_mean_size": 9.0, "mean_absolute_difference_in_changes_between_members_as_percent_of_their_mean_size": 3.4}}}, {"quantity": "the polarisation that reverses by the layered hexagonal structure, in μC/cm²", "methods_and_checks": ["DFT, from structures that the learned potential PET-MAD proposed. Each semilocal functional has its own relaxations, and any other method is a single point on those of r²SCAN+rVV10. A film is a bulk cell, strained from its own composition's stress-free wurtzite phase. The nearest checks against measurements follow, for r²SCAN+rVV10. The polarisation, against the remanent one of AlScN, AlBN, AlYN, AlGdN, GaScN and ZnMgO films: 7% off on 15 values (mark 10%); the changes are 37% off; 6 of 6 go the right way. This met our marks."], "members": [{"member": "n = 0 (Ga48N48)", "r²SCAN+rVV10": 142.6, "r²SCAN": 142.0, "PBEsol": 141.9, "LDA": 145.2}, {"member": "n = 4 (Ga40Zn4Hf4N48)", "r²SCAN+rVV10": 136.8, "r²SCAN": 136.0, "PBEsol": 136.5, "LDA": 139.5}, {"member": "n = 8 (Ga32Zn8Hf8N48)", "r²SCAN+rVV10": 132.8, "r²SCAN": 132.1, "PBEsol": 132.8, "LDA": 135.6}], "agreement": {"margin": 0.3, "all methods": {"on_each_member's_sign": {"agree": 3, "disagree": 0}, "on_each_pair's_order": {"agree": 3, "disagree": 0}}, "r²SCAN against r²SCAN+rVV10": {"on_each_member's_sign": {"agree": 3, "disagree": 0}, "on_each_pair's_order": {"agree": 3, "disagree": 0}, "mean_difference": -0.7, "mean_absolute_difference_as_percent_of_the_mean_size": 0.5, "mean_absolute_difference_in_changes_between_members_as_percent_of_their_mean_size": 2.0}, "PBEsol against r²SCAN+rVV10": {"on_each_member's_sign": {"agree": 3, "disagree": 0}, "on_each_pair's_order": {"agree": 3, "disagree": 0}, "mean_difference": -0.333, "mean_absolute_difference_as_percent_of_the_mean_size": 0.2, "mean_absolute_difference_in_changes_between_members_as_percent_of_their_mean_size": 7.1}, "LDA against r²SCAN+rVV10": {"on_each_member's_sign": {"agree": 3, "disagree": 0}, "on_each_pair's_order": {"agree": 3, "disagree": 0}, "mean_difference": 2.7, "mean_absolute_difference_as_percent_of_the_mean_size": 2.0, "mean_absolute_difference_in_changes_between_members_as_percent_of_their_mean_size": 2.0}}}]}